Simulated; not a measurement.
{"formula": "Te2O3F3", "space_group": "R-3", "property": "relaxed structure and formation energy", "method": {"name": "r²SCAN+rVV10", "program": "our DFT code", "known_error": "On layered crystals in our tests, it missed measured formation enthalpies by 0.08 eV per atom and volumes by 1.9% on average; but in 131 F-rich crystals, r²SCAN+rVV10, mostly without a U, made every volume smaller than the measured one, by 6% on average. Its competing phases and elements may have used any of our builds. Put on one zero, their energies agreed within 0.13 meV per atom in nine of ten, but about one magnetic run in fifty ended in another state."}, "notes": ["The values with spin–orbit coupling rest on a further run, with no atom moved. All the others leave it out. In our tests on six compounds, our DFT code and VASP differed by 0.01 eV per atom on average in the coupling's effect on the formation energy.", "The hull is built from a list of measured and predicted phases of these elements, in the same method. Most of those were relaxed by a learned potential and then loosely by DFT, which in a few left the potential's cell as it was.", "A label such as Te1 counts that element's sites, in the structure's order.", "Our list of phases has no other structure of this formula, so none was compared.", "The gap in r²SCAN+rVV10 is typically 20 to 30% too narrow, by our tests."], "caution": "Some of these results are doubtful; see the notes after them.", "values": {"formation_energy_eV_per_atom": -1.579, "energy_above_hull_meV_per_atom": 75, "cohesive_energy_eV_per_atom": 3.61, "band_gap_eV": 2.94, "gap_is_direct": false, "least_direct_gap_eV": 3.02, "density_g_per_cm3": 5.01, "volume_Å3_per_atom": 14.92, "magnetic_order": "none", "formation_energy_with_spin_orbit_eV_per_atom": -1.562, "band_gap_with_spin_orbit_eV": 2.94, "least_direct_gap_with_spin_orbit_eV": 3.01, "dimensions_of_bonding": 2, "is_polar": false, "nearest_neighbours_Å": {"Te–F": 1.86, "Te–O": 1.89}, "neighbours": {"Te1": "3 F at 1.86 Å and 3 O at 1.91 Å [TeF₃O₃ octahedron, angles 85 to 95°]", "Te2": "3 O (1 at 1.89, 1 at 1.96 and 1 at 2.08 Å) and 1 F at 1.97 Å", "O1": "2 Te at 1.91 and 1.96 Å (134° apart)", "O2": "2 Te at 1.89 and 2.08 Å (130° apart)", "F1": "1 Te at 1.86 Å", "F2": "1 Te at 1.97 Å"}, "lowest_mixture_of_other_formulas": [{"formula": "TeOF2", "space_group": "P2_1", "share_of_atoms": 0.75, "formation_energy_eV_per_atom": -1.866, "structure_is_from": "the Materials Project"}, {"formula": "TeO3", "space_group": "R-3c", "share_of_atoms": 0.25, "formation_energy_eV_per_atom": -1.014, "structure_is_from": "the Materials Project"}], "energy_above_that_mixture_meV_per_atom": 75}, "structure": {"cell": {"a": 10.44, "c": 15.174}, "sites": [["Te", "6c", 0, 0, 0.1663], ["Te", "18f", 0.0379, 0.5019, 0.2455], ["O", "18f", 0.0347, 0.1698, 0.1], ["O", "18f", 0.0535, 0.2554, 0.4633], ["F", "18f", 0.0192, 0.1474, 0.7564], ["F", "18f", 0.0455, 0.3233, 0.9339]], "relaxed_in": "r²SCAN+rVV10", "before_relaxation": {"source": "a calculated one from the Alexandria database", "space_group": "R-3", "cell": {"a": 11.065, "c": 16.233}, "sites": [["Te", "6c", 0, 0, 0.2038], ["Te", "18f", 0.0044, 0.5009, 0.2357], ["O", "18f", 0.022, 0.157, 0.1405], ["O", "18f", 0.041, 0.2672, 0.4785], ["F", "18f", 0.0213, 0.1441, 0.7228], ["F", "18f", 0.0247, 0.2679, 0.9508]]}}, "notes_on_the_results": {"notes": ["DFT reaches this structure both by itself and after a learned potential has taken the relaxation's first steps. No distortion of lower symmetry was looked for, except any that an order of spins or orbitals brings, so the crystal may be unstable against one.", "The crystal's relaxation moved far from the starting structure.", "Through its 3 O and 3 F, Te1 shares corners with 3 Te (Te–O–Te 134°). Through its 3 O and 1 F, Te2 shares corners with 3 Te (Te–O–Te 130 to 134°).", "The strongest bonds, judged by their lengths, form layers, and the shortest contact between those is Te–F at 2.75 Å.", "The formation energy is relative to trigonal Te, O₂ molecules and F₂ molecules.", "No moments survive from a start with parallel spins.", "The band gap is indirect, from a point near k = (0.28, 0.44, 0) to the zone-boundary point k = (0, 0, 1.5). The least direct gap lies at a point near k = (0, 0, 1.29). Here k is in the reciprocal axes of the conventional cell."]}, "run_times": {"relaxation_and_ground_state": ["The learned potential PET-MAD, first guess at the structure, which DFT may not use (32 atoms): 12 s on 4 vCPUs (Intel Xeon).", "Our DFT code, r²SCAN+rVV10 single point, 2 runs (32 atoms, 3×3×3 k-mesh, spin-polarised): 9 to 10 s each on 16 vCPUs (AMD EPYC).", "Our DFT code, r²SCAN+rVV10 single point (32 atoms, 3×3×3 k-mesh): 12 s on 4 vCPUs (AMD EPYC).", "Our DFT code, r²SCAN+rVV10 relaxation, 4 runs (32 atoms): from 7 s (3×3×3 k-mesh, 2 steps) to 19 s (3×3×3 k-mesh, 11 steps) on 16 vCPUs (AMD EPYC), summing to 59 s.", "Our DFT code, r²SCAN+rVV10 single point with band energies, 3 runs (32 atoms, 3×3×3 k-mesh): from 9 s (bands at 15 k-points) to 14 s (bands at 35 k-points) on 16 vCPUs (AMD EPYC), summing to 34 s.", "Our DFT code, r²SCAN+rVV10+SOC single point with band energies (32 atoms, 3×3×3 k-mesh, bands at 14 k-points): 34 s on 16 vCPUs (AMD EPYC).", "Together these used 41 vCPU-minutes."]}}